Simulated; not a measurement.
{"formula": "Y5IrSe4", "space_group": "I4/mmm", "property": "Mössbauer parameters", "of": {"nucleus": "193Ir"}, "method": {"name": "r²SCAN", "program": "dft", "known_error": "These runs use's own PAW data, which differ from the ground state's."}, "notes": ["Spin–orbit coupling is left out, which can move the gradients at and beside Ir. In our tests it moved some heavy elements' by next to nothing, and Bi's in Bi₂Se₃ by over half."], "values": {"sites": {"Ir": {"isomer_shift_mm_per_s": 3.15, "quadrupole_splitting_mm_per_s": 4.91, "Vzz_1e21_V_per_m2": 31.8, "asymmetry": 0, "Vzz_axis": "along c (towards a neighbouring Y)"}}}, "structure": {"cell": {"a": 4.06, "c": 29.19}, "sites": [["Y", "2a", 0, 0, 0], ["Y", "4e", 0, 0, 0.2063], ["Y", "4e", 0, 0, 0.4089], ["Ir", "2b", 0, 0, 0.5], ["Se", "4e", 0, 0, 0.105], ["Se", "4e", 0, 0, 0.3057]], "relaxed_in": "r²SCAN", "starting_structure": "a calculated one from the Alexandria database"}, "ground_state": {"method": "r²SCAN", "program": "dft", "energy_above_hull_meV_per_atom": 67, "magnetic_order": "none"}, "notes_on_the_results": {"notes": ["The parameters are for atoms at rest. Velocities are for the γ ray of 73 keV. The splitting has the sign of eQVzz, for the ground level's tabulated quadrupole moment Q of +751 mb (Stone, IAEA, INDC(NDS)-0833, 2021).", "By Löwdin's projections in the DFT code, Ir's d orbitals hold 8.23 electrons, and dxy + dx²−y² − (dxz + dyz)/2 − dz² is +0.12, with z along the axis of Vzz. These counts move charge from anions to cations, so they compare only between sites with like neighbours, and to about 0.03 electron. A positive imbalance makes Vzz more positive, but uneven p orbitals, which aren't counted, often outweigh it.", "The isomer shift is against Ir metal, from the density at the nucleus by a straight line that is fitted to the measured shifts of 7 sites. So few sites make the known error itself unsure, and five of them are complex ions, which we calculated in salts of our own choice."]}, "run_times": {"this_property": ["r²SCAN single point with electric field gradients (10 atoms, 1,600 k-points): 1.7 min on 4 vCPUs (Intel Xeon).", "r²SCAN single point with electric field gradients on a coarser k-mesh as a check (10 atoms, 1,024 k-points): 2.0 min on 4 vCPUs (Intel Xeon).", "r²SCAN single point (10 atoms, 400 k-points): 26 s on 4 vCPUs (AMD EPYC).", "Together these used 17 vCPU-minutes."]}}